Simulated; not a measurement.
{"formula": "Cu3(SeO3)2F2", "space_group": "C2/m", "property": "relaxed structure and formation energy", "method": {"name": "r²SCAN+U+rVV10 (U = 3 eV on Cu)", "program": "dft", "known_error": "On oxides, oxysalts and halides of mono- and divalent Cu in our tests, each left out of the fit of its elements' energies, it missed measured formation enthalpies by 0.02 eV per atom on average. Its competing phases and elements may have used one too. Put on one zero, their energies agreed within 0.13 meV per atom in nine of ten, but about one magnetic run in fifty ended in another state."}, "notes": ["A learned potential took the relaxation's first steps, and DFT finished it. No distortion of lower symmetry was looked for, except any that an order of spins or orbitals brings, so the crystal may be unstable against one.", "The hull is built from a list of measured and predicted phases of these elements, in the same method. Most of those were relaxed by a learned potential and then loosely by DFT, which in a few left the potential's cell as it was.", "The energies of the metals with a U, and of O₂, F₂ and Cl₂, each have a shift that is fitted to measured formation enthalpies.", "A label such as Cu1 counts that element's sites, in the structure's order.", "The formation energy is relative to Cu's fitted energy, trigonal Se, O₂'s fitted energy and F₂'s fitted energy.", "Our list of phases has no other structure of this formula, so none was compared.", "Its gap is called direct or indirect in the zone of the magnetic cell, which is twice as large as the crystal's primitive cell and folds its bands.", "In our tests on ten oxides and oxychlorides of divalent Cu, the gap in r²SCAN with a U missed measured ones by 0.4 eV on average, and was from 1.0 too narrow to 0.4 too wide.", "r²SCAN+U+rVV10 can choose the wrong magnetic order, or give one to a crystal that really has none."], "caution": "Some of these results are doubtful; see the notes after them.", "values": {"formation_energy_eV_per_atom": -1.053, "energy_above_hull_meV_per_atom": 68, "band_gap_eV": 2.24, "gap_is_direct": false, "least_direct_gap_eV": 2.27, "density_g_per_cm3": 4.72, "volume_Å3_per_atom": 13.06, "magnetic_order": "antiferromagnetic", "kind_of_order_is_decided_in_this_method": true, "net_moment_μB_per_formula_unit": 0.0, "dimensions_of_bonding": 2, "is_polar": false, "nearest_neighbours_Å": {"Se–O": 1.67, "Cu–F": 1.86, "Cu–O": 1.95}, "neighbours": {"Cu1": "4 O at 1.95 Å [CuO₄ square, angles 75 to 105°]", "Cu2": "2 F at 1.86 and 2.45 Å and 4 O (1 at 1.95, 2 at 1.96 and 1 at 2.44 Å)", "Se": "3 O (1 at 1.67 and 2 at 1.75 Å) [SeO₃ trigonal pyramid]", "O1": "1 Se at 1.67 Å and 2 Cu at 1.95 and 2.44 Å", "O2": "1 Se at 1.75 Å and 2 Cu at 1.95 and 1.96 Å", "F": "2 Cu at 1.86 and 2.45 Å (96° apart)"}, "shortest_distances_of_other_pairs_Å": {"Cu–Cu": 3.24}, "lowest_mixture_of_other_formulas": [{"formula": "Cu2(SeO3)F2", "space_group": "Pnma", "share_of_atoms": 0.615, "formation_energy_eV_per_atom": -1.276, "structure_is_by_analogy": true}, {"formula": "CuSeO3", "space_group": "Pbca", "share_of_atoms": 0.385, "formation_energy_eV_per_atom": -0.875, "structure_is_from": "the Materials Project"}], "energy_above_that_mixture_meV_per_atom": 68}, "structure": {"cell": {"a": 8.704, "b": 6.206, "c": 6.666, "beta": 109.49}, "sites": [["Cu", "2a", 0, 0, 0], ["Cu", "4i", 0.4642, 0, 0.2454], ["Se", "4i", 0.1574, 0, 0.6955], ["O", "4i", 0.3502, 0, 0.8576], ["O", "8j", 0.0679, 0.1913, 0.8139], ["F", "4i", 0.3233, 0, 0.4034]], "relaxed_in": "r²SCAN+U+rVV10 (U = 3 eV on Cu)", "before_relaxation": {"source": "a calculated one, made by putting other elements into a structure from the Materials Project or the Crystallography Open Database and relaxing it with the learned potential PET-OMat", "space_group": "C2/m", "cell": {"a": 8.785, "b": 6.229, "c": 7.013, "beta": 104.85}, "sites": [["Cu", "2a", 0, 0, 0], ["Cu", "4i", 0.459, 0, 0.2377], ["Se", "4i", 0.1639, 0, 0.6975], ["O", "4i", 0.3482, 0, 0.8516], ["O", "8j", 0.0666, 0.1912, 0.815], ["F", "4i", 0.3159, 0, 0.3942]]}}, "notes_on_the_results": {"notes": ["The strongest bonds, judged by their lengths, form layers, and the shortest contact between those is Cu–F at 2.45 Å.", "Occupations of the d shells' natural orbitals, out of 1 for each spin, with U = 3 eV on Cu: Cu1, majority 1.00 × 3, 0.98 × 2 and minority 1.00 × 3, 0.98, 0.35; Cu2, majority 1.00 × 2, 0.99 × 3 and minority 1.00 × 2, 0.99 × 2, 0.27.", "The electrons with a U may settle in several states, and this is the lowest that a search found in this cell."]}, "run_times": {"relaxation_and_ground_state": ["The learned potential PET-MAD, first guess at the structure, which DFT may not use (13 atoms): 13 s on 4 vCPUs (AMD EPYC).", "r²SCAN+U+rVV10 single point, 12 runs: from 10 s (13 atoms, 60 k-points, light settings) to 23 s (13 atoms, 60 k-points, spin-polarised, light settings) on 4 vCPUs (AMD EPYC), summing to 3.2 min.", "r²SCAN+U+rVV10 single point, 15 runs (spin-polarised, light settings): from 9 s to 21 s (both of those: 26 atoms, 36 k-points) on 16 vCPUs, summing to 3.4 min.", "r²SCAN+U+rVV10 search for the lowest filling of the orbitals, 2 runs (spin-polarised, light settings): 28 s (26 atoms, 15 k-points) and 97 s (13 atoms, 18 k-points) on 4 vCPUs (AMD EPYC).", "r²SCAN+U+rVV10 relaxation, 7 runs (spin-polarised): from 16 s (26 atoms, 30 k-points, 2 steps) to 32 s (26 atoms, 120 k-points, 2 steps) on 16 vCPUs (AMD EPYC), summing to 2.8 min.", "r²SCAN+U+rVV10 single point with band energies, 2 runs (26 atoms, 120 k-points, spin-polarised): 32 s (bands at 39 k-points) and 44 s (bands at 78 k-points) on 16 vCPUs.", "Together these used 2.4 vCPU-hours."]}}